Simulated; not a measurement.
{"formula": "Rh2Se", "space_group": "Cmcm", "property": "plasma frequency and Fermi velocity", "method": {"name": "r²SCAN+rVV10", "program": "The DFT code and BoltzTraP2 26.3.1", "known_error": "In our tests on 28 metals, its plasma frequencies missed the measured ones by 13% in the median and were mostly too high, most of all in the magnets Fe and FeSn, at 1.7 and 2.6 times the measured."}, "notes": ["The sums over the Fermi surface are at 300 K, without spin–orbit coupling. The plasma frequency is Drude's, unscreened. All electrons are taken to have one mean free path λ, which isn't calculated. Correlations that make electrons heavier are left out."], "caution": "Some of these results are doubtful; see the notes after them.", "values": {"plasma_frequency_eV": 2.75, "rms_fermi_velocity_1e5_m_per_s": 3.44, "resistivity_times_mean_free_path_1e-16_ohm_m2": 26.4, "lowest_plasma_frequency_eV": 0.8, "highest_plasma_frequency_eV": 3.63, "resistivity_times_mean_free_path_along_best_axis_1e-16_ohm_m2": 16.3, "resistivity_times_mean_free_path_along_worst_axis_1e-16_ohm_m2": 242}, "structure": {"cell": {"a": 3.713, "b": 14.761, "c": 3.949}, "sites": [["Rh", "4c", 0, 0.0605, 0.25], ["Rh", "4c", 0, 0.4299, 0.25], ["Se", "4c", 0, 0.6657, 0.25]], "relaxed_in": "r²SCAN+rVV10", "starting_structure": "a calculated one from the Alexandria database"}, "ground_state": {"method": "r²SCAN+rVV10", "program": "dft", "energy_above_hull_meV_per_atom": 73, "magnetic_order": "none"}, "notes_on_the_results": {"notes": ["The plasma frequency is 3.63 eV along c, 2.98 along a and 0.80 along b, with a root mean square of 2.75. On their own k-mesh, these sums have 0.44 states per eV and atom at the Fermi level.", "The resistivity times λ is 16.3 × 10⁻¹⁶ Ω m² along c, 20.6 along a and 242 along b, with a harmonic mean of 26.4.", "A check of the slopes at some points suggests that the interpolation makes the plasma frequency about 5% too high."]}, "run_times": {"this_property": ["r²SCAN+rVV10 single point with band energies (6 atoms, 450 k-points, bands at 135 k-points): 40 s on 4 vCPUs (AMD EPYC).", "r²SCAN+rVV10 single point with band energies, 23 runs (6 atoms, 450 k-points): from 8 s (bands at 335 k-points) to 19 s (bands at 1,463 k-points) on 16 vCPUs, summing to 5.8 min.", "BoltzTraP2, band interpolation and Boltzmann transport, 4 runs (6 atoms, 5 bands): from 4 s (135 irreducible k-points) to 26 s (2,169 irreducible k-points) on 4 vCPUs (AMD EPYC), summing to 43 s.", "BoltzTraP2, band interpolation and Boltzmann transport, 2 runs (6 atoms, 5 bands): 2.0 min (5,850 irreducible k-points) and 19 min (16,434 irreducible k-points) on 32 vCPUs (AMD EPYC).", "Together these used 13 vCPU-hours."]}}